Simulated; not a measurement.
{"formula": "SrCa3Ge2", "space_group": "Pmc2_1", "property": "self-trapping of a carrier as a small polaron", "of": {"carrier": "hole"}, "method": {"name": "r²SCAN supercell at one k-point, searched from several distortions in PBEsol, with the carrier's self-interaction avoided by taking its energy from an orbital of the distorted, neutral cell and its forces from a run with a twentieth of it", "program": "VASP 6.6.1, with our DFT code for the permittivities", "known_error": "In 34 cases in oxides and halides, of which only three were free holes, it agreed with measurement on whether a carrier traps itself."}, "notes": ["A starting distortion around a single atom was calculated for Ge and Ca, and for no other element. A lower state may have been missed, since the starting structures covered two of the three sites of Ca.", "Only a few of the crystal's bonds and sites were distorted, so a trap elsewhere isn't ruled out."], "structure": {"cell": {"a": 4.894, "b": 9.051, "c": 7.909}, "sites": [["Sr", "2a", 0, 0.071, 0], ["Ca", "2a", 0, 0.33, 0.3693], ["Ca", "2b", 0.5, 0.1798, 0.6684], ["Ca", "2b", 0.5, 0.4262, 0.0429], ["Ge", "2a", 0, 0.3563, 0.7557], ["Ge", "2b", 0.5, 0.1489, 0.2795]], "relaxed_in": "r²SCAN", "starting_structure": "a calculated one from the Alexandria database"}, "values": {"trapping_energy_eV": 0.0}, "ground_state": {"method": "r²SCAN", "program": "our DFT code", "energy_above_hull_meV_per_atom": 6, "magnetic_order": "none"}, "notes_on_the_results": {"notes": ["The supercell has 48 atoms, and its images lie 12.0 Å apart. In that cell, at one mean-value k-point, away from Γ, VASP relaxed four starting distortions with PBEsol, in which none bound the hole, and then the likeliest of them with r²SCAN. In r²SCAN, at that k-point, the undistorted cell's highest filled orbital is 66% on Ge, 28% on Ca and 6% on Sr, counting only what lies within spheres about the atoms.", "No self-trapped hole was found. From the likeliest starting structure it spread too far to count as localised in both functionals, even when the forces that it exerts on the atoms were artificially increased. So the trapping energy is given as 0. A large polaron, wider than the cell, isn't ruled out.", "The remaining notes are on the crystal's structure and ground state.", "At its size, the gap in r²SCAN is typically 20 to 40% too narrow, by our tests, and can be under half the real one."]}, "run_times": {"this_property": ["Our DFT code, r²SCAN single point (12 atoms, 45 k-points): 31 s on 4 vCPUs (Intel Xeon).", "Our DFT code, r²SCAN DFPT Γ-point phonons, permittivity and Born charges with their ground state (12 atoms, 108 k-points, further k-points of its own for the field's response): 2.1 min on 16 vCPUs (AMD EPYC)."]}}